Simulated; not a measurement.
{"formula": "Rb5AuI4", "space_group": "I4/mmm", "property": "refractive index and optical absorption", "method": {"name": "r²SCAN+rVV10 by independent particles, moved to HSE06's gap, without excitons, local fields, phonons or spin–orbit coupling", "program": "dft", "known_error": "In our tests on 54 crystals with direct gaps over 1.2 eV, it missed the refractive index measured below the gap by 3% on average, while Abbe numbers were about a quarter too high, and absorption near the edge was often only half the measured."}, "notes": ["If p, d or f levels of Au and I form a band edge, spin–orbit coupling mixes them, which can shrink the spread between polarisations.", "The onsets share the error of HSE06's gap. In our tests on 150 semiconductors to which it gave 1 to 4 eV, HSE06 missed the measured gap by 0.3 eV on average, and was up to about 1 eV too narrow in ionic ones.", "Coordinates of k are in the reciprocal axes of the conventional cell.", "The remaining notes are on the crystal's structure and ground state.", "In our tests on compounds of Rh, Ir, Pd, Pt or Au with oxygen or a halogen, the gap in r²SCAN+rVV10 was typically 30 to 50% narrower than HSE06's, which may itself be too wide."], "values": {"refractive_index_at_long_wavelengths": 1.78, "electronic_permittivity": 3.18, "refractive_index_at_589_nm": 1.85, "refractive_index_at_589_nm_by_polarisation": {"across c": 1.86, "along c": 1.84}, "birefringence_at_long_wavelengths": 0.005, "birefringence_at_589_nm": 0.013, "abbe_number": 15, "onset_of_direct_absorption_at_1_per_μm_eV": 3.52, "onset_above_band_gap_eV": 0.0, "onset_of_direct_absorption_at_10_per_μm_eV": 4.27, "direct_absorption_at_589_nm_per_μm": 0, "efficiency_of_an_ideal_solar_cell_0.5_μm_thick_by_direct_absorption_percent": 1.2}, "structure": {"cell": {"a": 5.116, "c": 36.087}, "sites": [["Rb", "2a", 0, 0, 0], ["Rb", "4e", 0, 0, 0.2001], ["Rb", "4e", 0, 0, 0.4034], ["Au", "2b", 0, 0, 0.5], ["I", "4e", 0, 0, 0.0993], ["I", "4e", 0, 0, 0.3014]], "relaxed_in": "r²SCAN+rVV10", "starting_structure": "a calculated one from the Alexandria database"}, "ground_state": {"method": "r²SCAN+rVV10", "program": "dft", "energy_above_hull_meV_per_atom": 29, "magnetic_order": "none"}, "notes_on_the_results": {"notes": ["Every transition is moved up by 0.24 eV, which makes the least direct gap 3.52 eV, as in HSE06. That is also its band gap.", "The transition across r²SCAN+rVV10's least direct gap, at the zone-boundary point k = (0.5, 0, 0.5), is allowed: its Kane energy 2|p|²/m is 2.93 eV, as a mean over polarisations (4.4 across c and 0.00 along c).", "Some polarisation reaches 1 per μm at 3.52 eV, and at 4.26 eV all of them do, a spread of 0.73 eV. By axis, it is first reached at 3.52 eV across c and 4.26 eV along c.", "Up to 11 eV, the mean ε₂, smoothed by 0.1 eV, has peaks of 3.4 at 4.8 eV, 4.0 at 6.7 eV and 4.2 at 8.7 eV."]}, "run_times": {"this_property": ["HSE06 single point with band energies (10 atoms, 25 k-points, bands at 4 k-points): 25 s on 16 vCPUs (Intel Xeon).", "r²SCAN+rVV10 single point with independent-particle optics (10 atoms, 49 k-points, 143 bands, k·p interpolation between the k-points): 40 s on 4 vCPUs (Intel Xeon).", "r²SCAN+rVV10 single point with independent-particle optics (10 atoms, 49 k-points, 1 k-point for the optics, 29 empty bands): 27 s on 4 vCPUs (Intel Xeon).", "Together these used 11 vCPU-minutes."]}}